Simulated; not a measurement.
{"fragment": "CHCHCHCC", "formula": "C5H3", "face": "Ni₂Al₃(10-11)", "about": "Part of a network of reactions for the thermal atomic layer deposition of Ni2Al3 on itself. The slab was cut from the crystal at rev-vdW-DF2's lattice (a = 4.023, c = 4.895 Å), and is 8.5 Å thick, with its lowest 56% of atoms held and Al outermost. In rev-vdW-DF2 it had the lowest surface energy of 27 endings of 9 low-index faces that aren't polar, each in its smallest cell, at chemical potentials midway between those of the film's equilibria with its two neighbouring solids. In rev-vdW-DF2's tests of this slab with Cl, CO and an adatom, a finer k-mesh than the energies' moved an energy of adsorption by up to 0.01 eV (0.9%), a wider cell (where the site was the same) by 0.01 eV (0.9%), and more held layers by 0.04 eV (2.9%), where the percentages are of those energies' mean size.", "method": "Plane-wave PAW DFT. rev-vdW-DF2 made the structures and vibrations, from starts that learned potentials proposed, and r²SCAN+rVV10, optB88-vdW and RPBE are single points on those structures. optB88-vdW is close kin to rev-vdW-DF2, so their agreement shows little, and RPBE has no dispersion, so it binds large fragments too weakly. A star marks what is adsorbed. Each fragment is alone in its cell on a clean face, where a film that grows is crowded and rough. Energies are electronic, with no zero-point energy unless they say so. The slab is Al60Ni30, with its lowest 50 atoms held, in a cell of 1.21 nm² by 25 Å, with a dipole correction. Its k-mesh is 2×2 shifted for structures and 3×3 for energies, which are extrapolated from a Gaussian smearing of 0.2 eV. Each energy had a search for lower electronic states. rev-vdW-DF2's also tested for a magnet, and the other methods have spin only where it found one. Free molecules and solids were relaxed in rev-vdW-DF2 too, in cells and meshes of their own, and each method has one cutoff for them and the slab. Atoms count as bonded within 1.22 times the sum of their covalent radii plus 0.1 Å, and hollows of different stacking aren't told apart. Wavenumbers are with the slab held still, so by the reduced mass the stretch of a bond to one of its atoms is too low, by up to about half where that atom is much the lighter.", "search": "The learned potential PET-MAD relaxed 112 starts, which were made by docking it at random sites. It then tried 96 changes to the lowest. Another learned potential relaxed 144 more starts. DFT relaxed 4 of the proposed structures.", "known_errors": ["Against 9 binding energies of H, O and small molecules on Ru, Rh and Ir, derived from measurements, the mean absolute error was 0.33 eV (29% of the mean size) in rev-vdW-DF2, 0.49 (43%) in r²SCAN+rVV10, 0.33 (29%) in optB88-vdW and 0.29 (25%) in RPBE. In rev-vdW-DF2, all of them were too strong. RPBE's error is mostly that of NH₃ and two alkanes, which it binds too weakly or not at all. In rev-vdW-DF2, 7 differences between them of over 0.2 eV (0.61 on average) were 25% off, and 100% had the right sign. So rev-vdW-DF2 missed our pass mark (0.2 eV and 25%, with differences under 50% off and 85% right in sign). Trends between faces are barely tested. No measured case had a halogen, a precursor or a large ligand, or was on Mo or a compound.", "A random 75 early fragments were searched again, about three times as hard and from another seed. In rev-vdW-DF2 that found a state over 0.1 eV lower (3% of a mean formation energy) in 6 of them, by at most 0.8 eV. The larger ones among them had had about 50 to 65 starts on PET-MAD, where later ones have 112."], "first_starts_that_became_something_else_on_PET-MAD": {"cyclo[CCCHCHCH]*": 3, "CHCCHCC* + H*": 1, "cyclo[CCCH(CH)CH]*": 1}, "formation_energy_eV": {"reaction": "5 CH4(g) → CHCHCHCC* + 8.5 H2(g)", "rev-vdW-DF2": 5.41, "r²SCAN+rVV10": 6.02, "optB88-vdW": 5.24, "RPBE": 6.81, "range": "1.57 eV, 27% of their mean size (0.78 eV without RPBE)", "signs": "agree"}, "in_rev-vdW-DF2": {"bonded": "C to 3 Al; C to 2 Al (×2); C to 1 Al", "bonds_to_the_slab_Å": {"C1–Al(s)": [1.98, 2.0, 2.26], "C2–Al(s)": [2.01, 2.14], "C3–Al(s)": [2.28], "C7–Al(s)": [2.04, 2.21]}, "own_bonds_Å": {"C1–C2": 1.41, "C2–C3": 1.44, "C3–H4": 1.1, "C3–C5": 1.43, "C5–H6": 1.1, "C5–C7": 1.4, "C7–H8": 1.1}, "bader_charge_e": -3.72, "bader_charges_e": {"C1": -1.65, "C2": -0.78, "C3": -0.29, "H4": 0.02, "C5": -0.06, "H6": 0.02, "C7": -0.99, "H8": 0.0}, "work_function_eV": {"clean": 3.87, "with_it": 3.93}, "largest_move_of_a_slab_atom_Å": 0.37, "wavenumbers_cm-1": "165 193 248 297 335 387 410 457 528 593 723 749 801 931 952 1101 1183 1274 1283 1376 1430 2944 2975 2998", "poses_and_their_eV_above_it_on_the_structures_mesh": [["C to 3 Al; C to 2 Al (×2); C to 1 Al", 0.0], ["C to 4 Al; C to 2 Al (×2)", 0.06], ["C to 4 Al; C to 2 Al (×2); C to 1 Al (×2)", 0.63], ["C to 4 Al and 1 Ni; C to 2 Al (×2)", 0.7]], "structure_Å": "C1 0.00 0.00 0.94; C2 -1.30 -0.07 1.46; C3 -1.81 -1.20 2.18; H4 -1.07 -1.78 2.76; C5 -3.18 -1.49 2.45; H6 -3.32 -2.24 3.24; C7 -4.34 -1.04 1.81; H8 -5.26 -1.38 2.32; Al(s) 1.45 -1.09 0.10; Al(s) 0.70 1.56 -0.06; Al(s) -1.23 -1.65 0.02; Al(s) -2.15 1.07 0.03; Al(s) -4.12 -2.45 0.12; Al(s) -4.68 0.21 0.23"}, "run_times": ["a search for a fragment's poses with the learned potential PET-MAD (98 atoms): 898 s on 16 vCPUs (Intel Xeon).", "relaxations with a learned potential, and not DFT (98 atoms): 26 s on one shared H100.", "rev-vdW-DF2 relaxation of a slab, 5 runs (90 to 98 atoms): 31 to 142 s each on 16 vCPUs (AMD EPYC, Intel Xeon).", "rev-vdW-DF2 single point on a slab, with a search for lower electronic states, 4 runs (90 to 98 atoms): 43 to 786 s each on 16 vCPUs (AMD EPYC, Intel Xeon).", "r²SCAN+rVV10 single point on a slab, with a search for lower electronic states, 2 runs (90 to 98 atoms): 135 to 261 s each on 16 vCPUs (AMD EPYC, Intel Xeon).", "optB88-vdW single point on a slab, with a search for lower electronic states, 2 runs (90 to 98 atoms): 32 to 62 s each on 16 vCPUs (AMD EPYC, Intel Xeon).", "RPBE single point on a slab, with a search for lower electronic states, 2 runs (90 to 98 atoms): 42 to 49 s each on 16 vCPUs (AMD EPYC).", "rev-vdW-DF2 force constants of an adsorbate by finite differences in the DFT code, 2 runs (98 atoms): 308 to 478 s each on 16 vCPUs (AMD EPYC, Intel Xeon)."]}